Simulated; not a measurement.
{"formula": "Cu2CdGeS4", "space_group": "I-42m", "property": "surface energy and band edges", "of": {"face": "(1 0 3)", "terminations": ["Cu, with S at 0.36 Å beneath it as cut", "S, with Ge at 0.52 Å beneath it as cut"]}, "method": {"name": "r²SCAN on a slab, with HSE06 for the band edges that are marked so", "program": "dft", "known_error": "In our tests on ten faces, ionisation energies were on average 0.4 eV off in HSE06 and 0.8 in r²SCAN, and up to 1.1 and 1.7 too low (MgO), and seven faces' affinities 0.3 and 0.4 eV off on average, and up to 0.9 and 1.2; the surface energy is untested."}, "notes": ["The cut breaks 7.5 Cu–S (2.30 Å), 1.9 Cd–S (2.54 Å) and 1.9 Ge–S (2.25 Å) bonds per nm², for the two new faces together.", "The slab's two sides differ, so its energy and stress are their means, and any pair of numbers is in the order of the terminations.", "The slab is bare and stoichiometric. A learned potential (PET-OMat) chose its cut and starting positions, from which r²SCAN relaxed it, with its middle held. A reconstruction may have been missed.", "The remaining notes are on the crystal's structure and ground state.", "r²SCAN puts Cu's and Ag's filled d levels too high, so such a compound's gap is typically 0.6 to 1.1 eV too narrow, and can close."], "caution": "Some of these results are doubtful; see the notes after them.", "structure": {"cell": {"a": 5.495, "c": 10.474}, "sites": [["Cu", "4d", 0, 0.5, 0.25], ["Cd", "2a", 0, 0, 0], ["Ge", "2b", 0, 0, 0.5], ["S", "8i", 0.2267, 0.2267, 0.3663]], "relaxed_in": "r²SCAN", "starting_structure": "a calculated one from the Alexandria database", "slab": {"atoms": 48, "thickness_A": 17.7, "surface_cell": {"a": 5.5, "b": 10.14, "gamma": 105.7}}}, "values": {"mean_surface_energy_J_per_m2": 0.55, "ionisation_energy_eV": [5.18, 5.33], "electron_affinity_eV": [4.42, 4.57], "ionisation_energy_hse06_eV": [5.81, 5.9], "electron_affinity_hse06_eV": [4.2, 4.29], "mean_tensile_surface_stress_averaged_over_directions_N_per_m": 0.1, "outer_atoms_move_out_from_slab_middle_A": [{"Cu": -0.85}, {"S": -0.04}]}, "ground_state": {"method": "r²SCAN", "program": "dft", "energy_above_hull_meV_per_atom": 0, "magnetic_order": "none"}, "notes_on_the_results": {"notes": ["Another cut of this face, which the learned potential puts about as low or lower, wasn't calculated to the end or failed a check."]}, "run_times": {"this_property": ["The learned potential PET-OMat, first guess at the structure, which DFT may not use (8 atoms): 11 s on 4 vCPUs (AMD EPYC).", "The learned potential PET-OMat, screening and relaxations of candidate slabs, 4 runs (at most 128 atoms): from 49 s (1 face) to 4.3 min (12 faces) on 16 vCPUs (AMD EPYC), summing to 7.9 min.", "r²SCAN relaxation in a fixed cell, 6 runs (cell with vacuum): from 21 s (24 atoms, 16 k-points, 5 steps) to 73 s (48 atoms, 15 k-points, 5 steps) on 16 vCPUs, summing to 4.3 min.", "r²SCAN single point, 10 runs: from 17 s (24 atoms, 9 k-points, cell with vacuum) to 86 s (8 atoms, 1,323 k-points) on 4 vCPUs (AMD EPYC), summing to 6.6 min.", "r²SCAN single point, 14 runs: from 14 s (32 atoms, 6 k-points, cell with vacuum) to 5.2 min (96 atoms, 30 k-points, cell with vacuum) on 16 vCPUs, summing to 17 min.", "r²SCAN single point with band energies, 3 runs (cell with vacuum): from 51 s (32 atoms, 36 k-points, bands at 28 k-points) to 95 s (48 atoms, 18 k-points, bands at 22 k-points) on 16 vCPUs (AMD EPYC), summing to 3.5 min.", "r²SCAN single point with band energies, 2 runs (8 atoms, bands at 1 k-point): 7 s (5×5×5 k-mesh) and 9 s (147 k-points) on 4 vCPUs (AMD EPYC).", "HSE06 single point with band energies (8 atoms, 5×5×5 k-mesh, bands at 1 k-point): 45 s on 16 vCPUs (AMD EPYC).", "HSE06 single point, 3 runs (cell with vacuum): from 43 s (24 atoms, 9 k-points) to 59 s (32 atoms, 6 k-points) on 16 vCPUs (AMD EPYC), summing to 2.7 min.", "Together these used 10 vCPU-hours.", "These runs were for 6 cuts of its faces together."]}}